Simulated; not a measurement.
{"formula": "SrPtF6", "space_group": "R-3m", "property": "band gap under pressure", "method": {"name": "r²SCAN, from cells of slightly less and more volume with the shape and atoms relaxed, at 0 K", "program": "dft", "known_error": "In our tests of r²SCAN on nine mostly stiff crystals without moments, the gap's dE/d ln V was on average 1.0 eV from the measured one and its dE/dP 7 meV per GPa, though a soft crystal's error per GPa can be many times that."}, "notes": ["The slopes leave out spin–orbit coupling, which can change them.", "The remaining notes are on the crystal's structure and ground state.", "In our tests on compounds of Rh, Ir, Pd, Pt or Au with oxygen or a halogen, the gap in r²SCAN was typically 30 to 50% narrower than HSE06's, which may itself be too wide.", "With spin–orbit coupling a gap in r²SCAN is usually too narrow, so it needn't be nearer the real one than the gap without."], "caution": "Some of these results are doubtful; see the notes after them.", "structure": {"cell": {"a": 7.232, "c": 7.043}, "sites": [["Sr", "3a", 0, 0, 0], ["Pt", "3b", 0, 0, 0.5], ["F", "18h", 0.119, 0.881, 0.6764]], "relaxed_in": "r²SCAN", "starting_structure": "a calculated one from the Alexandria database"}, "values": {"gap_slope_with_pressure_meV_per_GPa": 7.5, "gap_slope_with_log_volume_eV": -0.48, "least_direct_gap_slope_with_log_volume_eV": -0.94, "hydrostatic_bulk_modulus_GPa": 64.6}, "ground_state": {"method": "r²SCAN", "program": "dft", "energy_above_hull_meV_per_atom": 9, "band_gap_eV": 3.1, "band_gap_with_spin_orbit_eV": 2.85, "magnetic_order": "none"}, "notes_on_the_results": {"notes": ["With 2% less and more volume (steps of 0.02 in ln V), and the shape and atoms relaxed, the pressure changes by +1.38 and −1.21 GPa, which is a bulk modulus of 64.6 GPa. Each 1% of volume changes a by 0.41% and c by 0.18%.", "The r²SCAN gap changes by +11 meV when squeezed and by −9 meV when stretched, so dE/d ln V is −0.48 eV and dE/dP is 7.5 meV per GPa.", "The least direct gap changes by +20 meV when squeezed and by −18 meV when stretched, so its dE/d ln V is −0.94 eV and its dE/dP is 14.5 meV per GPa.", "A slope of under 1 eV in the volume is within the method's error, so even its sign is unsure.", "The remaining notes are on the crystal's structure and ground state.", "The crystal lies 9 meV per atom above another structure of this formula, one from our own calculations in space group R-3."]}, "run_times": {"this_property": ["r²SCAN relaxation in a fixed cell, 5 runs (8 atoms, 325 k-points): from 9 s (1 step) to 13 s (3 steps) on 4 vCPUs (AMD EPYC), summing to 54 s.", "r²SCAN single point with band energies, 3 runs (8 atoms, 100 k-points, bands at 30 k-points): 6 to 7 s each on 4 vCPUs (AMD EPYC), summing to 20 s.", "Together these used 4.9 vCPU-minutes."]}}